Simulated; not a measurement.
{"formula": "Cd2AuPuO6", "space_group": "C2/m", "property": "refractive index and optical absorption", "method": {"name": "r²SCAN by independent particles, moved to HSE06's gap, without excitons, local fields, phonons or spin–orbit coupling", "program": "dft", "known_error": "We have no test on magnets, and in our tests on 54 other crystals with direct gaps over 1.2 eV, it missed the refractive index measured below the gap by 3% on average."}, "notes": ["Spin–orbit coupling, which is left out, splits a partly filled f shell, and may change the gap and this spectrum markedly.", "The onsets share the error of HSE06's gap. We have no test on such magnets, and in our tests on four magnetic dioxides of actinides HSE06 missed the measured gap by 0.3 eV on average.", "Coordinates of k are in the reciprocal axes of the conventional cell.", "The remaining notes are on the crystal's structure and ground state.", "A partly filled 5f shell has several states in r²SCAN, and a calculation can end in one that is up to 0.1 eV per atom above the lowest, with another gap and another ranking of the magnetic orders.", "r²SCAN puts the filled 5f levels of plutonium too high and the empty ones too low, so the real gap may be much wider than r²SCAN's, as it was by 1.5 to 2 eV in our tests of three dioxides.", "r²SCAN can choose the wrong magnetic order, or give one to a crystal that really has none."], "caution": "Some of these results are doubtful; see the notes after them.", "values": {"refractive_index_at_long_wavelengths": 2.1, "electronic_permittivity": 4.41, "refractive_index_at_589_nm": 2.16, "refractive_index_at_589_nm_by_polarisation": {"at 44° from c": 2.0, "along b": 2.13, "at 19° from a": 2.34}, "birefringence_at_long_wavelengths": 0.323, "birefringence_at_589_nm": 0.345, "abbe_number": 23, "onset_of_direct_absorption_at_1_per_μm_eV": 3.32, "onset_above_band_gap_eV": 0.46, "onset_of_direct_absorption_at_10_per_μm_eV": 4.72, "direct_absorption_at_589_nm_per_μm": 0, "efficiency_of_an_ideal_solar_cell_0.5_μm_thick_by_direct_absorption_percent": 2.0}, "structure": {"cell": {"a": 10.842, "b": 5.662, "c": 5.324, "beta": 114.98}, "sites": [["Cd", "4i", 0.2558, 0, 0.8276], ["Au", "2a", 0, 0, 0], ["Pu", "2d", 0, 0.5, 0.5], ["O", "4i", 0.3255, 0, 0.4982], ["O", "8j", 0.0947, 0.236, 0.8651]], "relaxed_in": "r²SCAN", "starting_structure": "a calculated one from the Alexandria database"}, "ground_state": {"method": "r²SCAN", "program": "dft", "energy_above_hull_meV_per_atom": 23, "magnetic_order": "ferromagnetic", "kind_of_order_is_decided_in_this_method": false}, "notes_on_the_results": {"notes": ["Every transition is moved up by 1.85 eV, which makes the least direct gap 3.07 eV, as in HSE06. The band gap in HSE06 is 2.86 eV, and without phonons nothing is absorbed between the two.", "The transition across r²SCAN's least direct gap, at the zone-boundary point k = (0, 0, 0.5), is forbidden or nearly so: its Kane energy 2|p|²/m is under 0.01 eV. The first transition at that point whose mean Kane energy is 1 eV or more lies 2.40 eV higher.", "Some polarisation reaches 1 per μm at 3.20 eV, and at 3.56 eV all of them do, a spread of 0.36 eV. The first polarisation lies perpendicular to the ab plane and the last along b, 90° apart. In between, the strongest absorption falls back to 1.6 per μm, at 3.56 eV.", "Up to 10 eV, the mean ε₂, smoothed by 0.1 eV, has a peak of 5.7 at 7.2 eV.", "Sunlight (AM1.5G) offers 2.7 mA/cm² above the band gap of 2.86 eV, of which a film 500 nm thick on a mirror, with no reflection at its front, absorbs 0.9 by direct transitions. With only the radiative loss of a perfect absorber with that gap, a film's efficiency would be 2.0%. That is as uncertain as the absorption near the edge.", "The shift exceeds the gap that it corrects, so the strength of the absorption near the edge is uncertain. Where that absorption is strong, the index is uncertain too, even at long wavelengths. In a magnet one shift for all transitions is crude, and those within an ion's own shell, which colour many such crystals, are missing. With Pu, spin–orbit coupling could lower the edge by anything from almost nothing to about 1.2 eV, and no value from this spectrum is corrected for that. If p, d or f levels of Au and Pu form a band edge, spin–orbit coupling mixes them, which can brighten a weak or forbidden transition, though not one that parity forbids, and can shrink the spread between polarisations. r²SCAN misplaces the f levels of Pu, so the transitions from or to them are unreliable.", "The remaining notes are on the crystal's structure and ground state.", "The ground state's moments on plutonium are the spins alone, without the orbital moments that spin–orbit coupling brings. The real moments on plutonium, and their order, may be quite different, or they may vanish.", "The magnetic order is undecided, since the lowest states are too close to rank with confidence.", "The gap depends on the order: in r²SCAN and on the same k-points, another state, with opposed spins and no net moment, has a gap that is 0.23 eV wider."]}, "run_times": {"this_property": ["HSE06 single point with band energies, 2 runs (10 atoms, 48 k-points, bands at 2 k-points, spin-polarised): 1.9 to 2.4 min each on 16 vCPUs (Intel Xeon).", "PBEsol+U single point, 2 runs (10 atoms, 24 k-points, spin-polarised): 11 to 15 s each on 4 vCPUs (Intel Xeon).", "PBEsol+U search for the lowest filling of the orbitals (10 atoms, 24 k-points, spin-polarised, light settings): 54 s on 4 vCPUs (Intel Xeon).", "r²SCAN single point with independent-particle optics, 2 runs (10 atoms, 384 k-points, spin-polarised): 23 s (1 k-point for the optics, 26 empty bands) and 2.1 min (44 empty bands, k·p interpolation between the k-points) on 16 vCPUs (AMD EPYC).", "Together these used 1.9 vCPU-hours."]}}